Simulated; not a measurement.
{"formula": "ReP2O7", "space_group": "P2_1", "property": "relaxed structure and formation energy", "method": {"name": "r²SCAN", "program": "dft", "known_error": "On oxides and halides in our tests, it missed measured formation enthalpies by 0.07 eV per atom and volumes by 1% on average. Its competing phases and elements may have used any of our builds. Put on one zero, their energies agreed within 0.13 meV per atom in nine of ten, but about one magnetic run in fifty ended in another state."}, "notes": ["A learned potential took the relaxation's first steps, and DFT finished it. No distortion of lower symmetry was looked for, except any that an order of spins or orbitals brings, so the crystal may be unstable against one.", "The values with spin–orbit coupling rest on a further run, with no atom moved and the spins started along c. All the others leave it out.", "The hull is built from a list of measured and predicted phases of these elements, in the same method. Most of those were relaxed by a learned potential and then loosely by DFT, which in a few left the potential's cell as it was.", "In our tests the cohesive energies of 22 transition metals missed by 0.4 eV per atom on average, and a compound carries its elements' errors in proportion.", "A label such as P1 counts that element's sites, in the structure's order.", "The formation energy is relative to hcp Re, black P (measured enthalpies usually start from red P or else from white P, which lies higher) and O₂ molecules.", "Our list of phases has no other structure of this formula, so none was compared.", "Its gap is called direct or indirect in the zone of the magnetic cell, which is twice as large as the crystal's primitive cell and folds its bands.", "With spin–orbit coupling a gap in r²SCAN is usually too narrow, so it needn't be nearer the real one than the gap without.", "The magnetic orders were compared without spin–orbit coupling, which is strong on Re, and can change which is lowest.", "r²SCAN can choose the wrong magnetic order, or give one to a crystal that really has none."], "caution": "Some of these results are doubtful; see the notes after them.", "values": {"formation_energy_eV_per_atom": -2.075, "energy_above_hull_meV_per_atom": 0, "cohesive_energy_eV_per_atom": 5.5, "band_gap_eV": 2.08, "gap_is_direct": false, "least_direct_gap_eV": 2.13, "density_g_per_cm3": 4.48, "volume_Å3_per_atom": 13.34, "magnetic_order": "antiferromagnetic", "kind_of_order_is_decided_in_this_method": true, "net_moment_μB_per_formula_unit": 0.0, "formation_energy_with_spin_orbit_eV_per_atom": -2.069, "band_gap_with_spin_orbit_eV": 1.85, "dimensions_of_bonding": 3, "is_polar": true, "nearest_neighbours_Å": {"P–O": 1.51, "Re–O": 2.0}, "neighbours": {"Re": "6 O (3 at 2.00, 2 at 2.01 and 1 at 2.02 Å) [ReO₆ octahedron, angles 86 to 97°]", "P1 and P2": "4 O at 1.51 to 1.60 Å", "O1, O2, O3, O4, O5 and O7": "1 P at 1.51 to 1.53 Å and 1 Re at 2.00 to 2.02 Å (P–O–Re 132 to 153°)", "O6": "2 P at 1.60 Å (129° apart)"}, "lowest_mixture_of_other_formulas": [{"formula": "RePO5", "space_group": "C2/c", "share_of_atoms": 0.607, "formation_energy_eV_per_atom": -2.006, "structure_is_from": "the Materials Project"}, {"formula": "P2O5", "space_group": "Pnma", "share_of_atoms": 0.373, "formation_energy_eV_per_atom": -2.118, "structure_is_from": "the Materials Project"}, {"formula": "Re2P", "space_group": "Pnma", "share_of_atoms": 0.02, "formation_energy_eV_per_atom": -0.307, "structure_is_from": "the Materials Project"}], "energy_above_that_mixture_meV_per_atom": -62}, "structure": {"cell": {"a": 4.882, "b": 8.102, "c": 7.049, "beta": 106.92}, "sites": [["Re", "2a", 0.2175, 0, 0.2286], ["P", "2a", 0.2265, 0.7351, 0.6072], ["P", "2a", 0.3943, 0.3137, 0.0069], ["O", "2a", 0.0384, 0.1896, 0.3331], ["O", "2a", 0.14, 0.8384, 0.4216], ["O", "2a", 0.165, 0.4452, 0.9596], ["O", "2a", 0.2775, 0.1401, 0.0109], ["O", "2a", 0.406, 0.5838, 0.5936], ["O", "2a", 0.4176, 0.8564, 0.7726], ["O", "2a", 0.4132, 0.8162, 0.1279]], "relaxed_in": "r²SCAN", "before_relaxation": {"source": "a guess, made by putting other elements into another crystal's structure, and relaxing or resizing it with learned potentials", "space_group": "P2_1", "cell": {"a": 4.889, "b": 8.072, "c": 7.061, "beta": 106.6}, "sites": [["Re", "2a", 0.2189, 0, 0.2296], ["P", "2a", 0.2343, 0.7394, 0.614], ["P", "2a", 0.3903, 0.3096, 0.0002], ["O", "2a", 0.023, 0.1856, 0.321], ["O", "2a", 0.1429, 0.8474, 0.4346], ["O", "2a", 0.1485, 0.4344, 0.9555], ["O", "2a", 0.2886, 0.1332, 0.0083], ["O", "2a", 0.4174, 0.5908, 0.5922], ["O", "2a", 0.4202, 0.8578, 0.7838], ["O", "2a", 0.4289, 0.8186, 0.1433]]}}, "notes_on_the_results": {"notes": ["Through its 6 O, Re shares corners with 6 P. Through its 4 O, each P shares corners with 3 Re and 1 P (P–O–P 129°).", "Its band edges weren't searched for again with spin–orbit coupling, so its gap with that may be too wide.", "Without a U, the gap in r²SCAN of a compound with moments on an open d shell can be several times too narrow."]}, "run_times": {"relaxation_and_ground_state": ["The learned potential PET-MAD, first guess at the structure, which DFT may not use (20 atoms): 15 s on 4 vCPUs (AMD EPYC).", "r²SCAN single point, 7 runs (20 atoms): from 13 s (24 k-points, light settings) to 45 s (45 k-points, spin-polarised) on 4 vCPUs (Intel Xeon), summing to 2.8 min.", "r²SCAN single point, 12 runs (spin-polarised): from 9 s (40 atoms, 18 k-points, light settings) to 62 s (40 atoms, 72 k-points) on 16 vCPUs (Intel Xeon), summing to 3.6 min.", "r²SCAN relaxation (20 atoms, 45 k-points, spin-polarised, 7 steps): 25 s on 16 vCPUs (Intel Xeon).", "r²SCAN single point with band energies, 3 runs (40 atoms, spin-polarised): from 38 s (18 k-points, bands at 13 k-points) to 3.1 min (72 k-points, bands at 87 k-points) on 16 vCPUs (Intel Xeon), summing to 5.7 min.", "r²SCAN+SOC single point with band energies (40 atoms, 18 k-points, bands at 13 k-points): 45 s on 16 vCPUs (Intel Xeon).", "Together these used 3.0 vCPU-hours."]}}